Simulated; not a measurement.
{"formula": "Sb2Te2S", "space_group": "R-3m", "property": "point defect", "of": {"defect": "Te vacancy"}, "method": {"name": "r²SCAN+rVV10 supercell at one k-point, searched from several starting structures in PBEsol, corrected for its size, and set against HSE06's band edges", "program": "VASP 6.6.1, with our DFT code for the band edges and the permittivity, and pydefect 0.10.1 for the correction", "known_error": "Seven anion vacancies' levels were 0.6 eV from measured ones on average; formation energies were 0.5 eV off for Schottky and Frenkel pairs, nearly all in halides, and a like calculation of neutral oxygen vacancies was 0.8 eV off."}, "notes": ["Charges from +2 to 0 were calculated, in a supercell of 50 atoms whose images lie 11.0 Å apart. There, at one mean-value k-point, away from Γ, VASP relaxed seven defect structures with PBEsol, and then, with r²SCAN+rVV10, the best at each charge that the defect held. A relaxation stops, often at its first step in the second functional, once it is predicted to gain under 4 meV more in the first or 8 meV in the second, and that gain is counted. One that runs out of steps may have up to 50 meV left. The size correction (after Kumagai and Oba) uses a static permittivity of 17 to 156 by axis, from our DFT code's perturbation theory with r²SCAN. That functional gives this crystal a direct gap of only 0.30 eV, so the permittivity is a rough one, from a coarse k-mesh that avoids the points of high symmetry.", "The remaining notes are on the crystal's structure and ground state.", "Without spin–orbit coupling, a narrow gap in r²SCAN+rVV10 of a compound of Sb, Te, Hg or Tl can be too wide as well as too narrow.", "With spin–orbit coupling a gap in r²SCAN+rVV10 is usually too narrow, so it needn't be nearer the real one than the gap without."], "caution": "Some of these results are doubtful; see the notes after them.", "values": {"host_band_gap_eV": 0.46, "stable_charges": [2, 0], "further_charges_may_be_stable": true, "transition_levels": [{"charges": "+2/0", "above_valence_band_eV": 0.29, "below_conduction_band_eV": 0.17}], "formation_energy_with_fermi_level_at_valence_band_top_eV": {"+2": 0.78, "0": 1.37}, "formation_energy_with_fermi_level_in_mid_gap_eV": 1.24, "growth_for_these_energies": {"favours_the_defect": "most", "chemical_potentials_from_elements_at_0_K_eV": {"Te": -0.2}, "in_equilibrium_with": ["solid Sb₂S₃ from the Materials Project", "solid Sb₈Te₉"]}, "opposite_growth": {"chemical_potentials_from_elements_at_0_K_eV": {"Te": 0.0}, "in_equilibrium_with": ["elemental Te"], "adds_to_formation_energy_eV": 0.2}}, "structure": {"cell": {"a": 4.156, "c": 30.055}, "sites": [["Sb", "6c", 0, 0, 0.3887], ["Te", "6c", 0, 0, 0.2199], ["S", "3a", 0, 0, 0]], "relaxed_in": "r²SCAN+rVV10", "starting_structure": "a calculated one from the Alexandria database"}, "ground_state": {"method": "r²SCAN+rVV10", "program": "our DFT code", "energy_above_hull_meV_per_atom": 2, "magnetic_order": "none"}, "notes_on_the_results": {"notes": ["Aligned by the mean electrostatic potential, HSE06's valence-band top lies 0.14 eV below r²SCAN+rVV10's, and its conduction-band bottom 0.07 eV above r²SCAN+rVV10's, whose gap is 0.25 eV with the supercell's settings. Spin–orbit coupling is left out, and may narrow that gap by up to a few tenths of an eV. Unless it is said below, a deep level stays put while those edges move, so its depth changes by that edge's shift.", "The level (+2/0) is where those two charges cross, but the charge +1 may be stable between them, since not every starting structure settled in the search for a distortion that traps its electron. The charge of 0 may not be stable at all, since the state at a charge of +1 may lie lower.", "At a charge of +2, its 3 nearest Sb (at first 2.97 Å away) move about 0.05 Å outwards. At a charge of 0, its 3 nearest Sb (at first 2.97 Å away) move by up to 0.1 Å outwards and 0.3 Å inwards.", "These energies put the crystal 2 meV per atom above its competing phases of other formulas, which is within the functional's error, so it is taken as level with them, which narrows the chemical potentials' range or fixes them.", "No run was made at a negative charge, since the search stops where PBEsol shows no level of the defect's own for more electrons, so such a state isn't ruled out. Not every starting structure settled in the search for a distortion that traps an electron at a charge of +2, so a lower state at a charge of +1 may have been missed.", "These further numbers aren't settled. With a calculated band mass of 0.14 free-electron masses, a hydrogen-like model would bind the electron at a charge of +1 by under 0.01 eV."]}, "run_times": {"this_property": ["Our DFT code, r²SCAN single point, 2 runs (5 atoms): 6 s (100 k-points) and 8 s (338 k-points) on 4 vCPUs (AMD EPYC).", "Our DFT code, r²SCAN single point with band energies, 4 runs (5 atoms): from 4 s (121 k-points, bands at 4 k-points) to 7 s (169 k-points, bands at 88 k-points) on 4 vCPUs (AMD EPYC), summing to 23 s.", "Our DFT code, HSE06 single point with band energies (5 atoms, 100 k-points, bands at 4 k-points): 38 s on 16 vCPUs (AMD EPYC).", "Our DFT code, r²SCAN DFPT permittivity and Born charges with their ground state (5 atoms, 64 k-points): 3.6 min on 4 vCPUs (AMD EPYC).", "Our DFT code, r²SCAN DFPT Γ-point phonons with their ground state (5 atoms, 64 k-points): 7.0 min on 4 vCPUs (AMD EPYC).", "pydefect, finite-size charge corrections, 5 runs: 3 to 4 s each on 4 vCPUs (AMD EPYC), summing to 18 s.", "Its runs, timed or not, include those on the perfect crystal, and any on an element, but not those behind its hull of competing phases."]}}